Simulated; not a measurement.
{"formula": "Sc3Bi", "space_group": "I4/mmm", "property": "electric field gradients and quadrupole couplings", "method": {"name": "r²SCAN", "program": "dft", "known_error": "In our tests on 74 crystals, none a known magnet or with a U, 83 quadrupole couplings lay typically 10% from the measured ones, but small ones can be far off, and in four salts with nearly degenerate d orbitals Fe's Mössbauer splittings were mostly 1.6 to 3 times too large."}, "notes": ["The gradients are for atoms at rest. Vzz is the tensor's principal value of largest size. A coupling is the size of eQVzz/h, for the isotope's tabulated quadrupole moment Q (Stone, IAEA, INDC(NDS)-0833, 2021, and for Bi arXiv:2503.19488). A site's number counts its element's sites in the structure's order. The gradients are calculated with harder PAW data than usual, which can change the gradients at elements other than Bi by about a tenth.", "Spin–orbit coupling is left out, which can move the gradients at and beside Bi. In our tests it moved some heavy elements' by next to nothing, and Bi's in Bi₂Se₃ by over half.", "The gradients are those of the magnetic state, whose order, uneven filling of the orbitals or slight distortion can give a site a gradient or an asymmetry that the structure's symmetry forbids. Where it makes a site's atoms differ, the largest is given. An NQR line leaves out the hyperfine field of that order, which would split it.", "The remaining notes are on the crystal's structure and ground state.", "r²SCAN can give a metal moments that are too large, or that the real one lacks, and can choose the wrong order."], "caution": "Some of these results are doubtful; see the notes after them.", "structure": {"cell": {"a": 4.377, "c": 10.01}, "sites": [["Sc", "2a", 0, 0, 0], ["Sc", "4d", 0, 0.5, 0.25], ["Bi", "2b", 0, 0, 0.5]], "relaxed_in": "r²SCAN", "starting_structure": "a calculated one from the Alexandria database"}, "values": {"sites": {"Sc1": {"Vzz_1e21_V_per_m2": -6.8, "asymmetry": 0.0, "isotope": "45Sc", "quadrupole_coupling_size_MHz": 36.2, "highest_NQR_line_MHz": 7.75}, "Sc2": {"Vzz_1e21_V_per_m2": 1.67, "asymmetry": 0.0, "isotope": "45Sc", "quadrupole_coupling_size_MHz": 8.86, "highest_NQR_line_MHz": 1.9}, "Bi": {"Vzz_1e21_V_per_m2": 21.1, "asymmetry": 0.0, "Vzz_axis": "along c", "isotope": "209Bi", "quadrupole_coupling_size_MHz": 215, "highest_NQR_line_MHz": 35.8}}}, "ground_state": {"method": "r²SCAN", "program": "dft", "energy_above_hull_meV_per_atom": 85, "magnetic_order": "ferromagnetic"}, "notes_on_the_results": {"notes": ["By Löwdin's projections, Bi's p orbital along the axis of Vzz holds 1.30 electrons, and the two across it 1.35 each on average. These counts move charge from anions to cations, so they compare only between sites with like neighbours, and to about 0.03 electron. In our tests an imbalance of under 0.2 electron followed the gradient poorly.", "At Sc1 and Sc2, a coarser mesh of k-points may change the gradient by up to a quarter, or by 0.04 × 10²¹ V/m² where it is small."]}, "run_times": {"this_property": ["r²SCAN single point with electric field gradients, 2 runs (4 atoms, spin-polarised, 800 eV cutoff): 31 s (4,096 k-points) and 99 s (10,800 k-points) on 16 vCPUs (AMD EPYC).", "r²SCAN single point (4 atoms, 2,304 k-points, spin-polarised): 41 s on 4 vCPUs (Intel Xeon).", "Together these used 37 vCPU-minutes."]}}